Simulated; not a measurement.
{"series": "Capture at the levels of In_Hf–Sn_Hf in monoclinic HfO₂", "what_changes": "the charge", "about": "These values are gathered from the members' own records, and the series may have further members that aren't given here. A pair of members is compared in the methods that have both. The methods disagree on it if two put it in opposite orders, each by more than any stated margin, and it's otherwise too close to tell if one is within that margin. Signs are counted likewise. A percentage is null where the mean size is within the margin. Agreement between methods doesn't show that they're right.", "quantities": [{"quantity": "the level above the valence band, in eV", "methods_and_checks": ["DFT, in supercells of 120 to 224 sites, with the screened hybrid HSE06, r²SCAN with 1/ε∞ of exact exchange (DD-r²SCAN), the middle-range hybrid HISS and plain r²SCAN. Each has its own band edges and its own curves, along the line between the two charges' minima. A small v is a vacancy. HSE06's levels passed their lab check, missing 55 measured ones, mostly in Si, Ge and GaN, by 0.13 eV on average (10% of the gap), while HISS's and r²SCAN's failed it. HSE06's differences within a host missed by 0.14 eV, nearly their own mean size, its only three in oxides were about 0.4 eV too shallow, and no gate oxide or silicon nitride was checked."], "members": [{"member": "(+1/0)", "note": "Its own record has further notes. The search for starts, in HSE06 or r²SCAN, met a state well under its own lowest In_Hf–Sn_Hf(+1), at this charge or another, in which the host had rearranged further or another defect had formed. That state wasn't taken as a start. The search for starts, in HSE06 or r²SCAN, met a state well under its own lowest In_Hf–Sn_Hf(0), at this charge or another, in which the host had rearranged further or another defect had formed. That state wasn't taken as a start.", "HSE06": 0.38, "DD-r²SCAN": 0.84, "HISS": 0.84}, {"member": "(0/-1)", "note": "Its own record has further notes. The search for starts, in HSE06 or r²SCAN, met a state well under its own lowest In_Hf–Sn_Hf(0), at this charge or another, in which the host had rearranged further or another defect had formed. That state wasn't taken as a start.", "HSE06": 0.58, "DD-r²SCAN": 1.07, "HISS": 1.12}, {"member": "(-2/-3)", "note": "-2 is never the stable charge. Its own record has further notes.", "HSE06": 4.45, "DD-r²SCAN": 4.99, "HISS": 5.14, "r²SCAN": 3.74}], "agreement": {"margin": 0.03, "all methods": {"on_each_member's_sign": {"disagree": 0}, "on_each_pair's_order": {"disagree": 0}}, "DD-r²SCAN against HSE06": {"on_each_member's_sign": {"disagree": 0}, "on_each_pair's_order": {"disagree": 0}, "mean_difference": 0.497, "mean_absolute_difference_as_percent_of_the_mean_size": 27.5}, "HISS against HSE06": {"on_each_member's_sign": {"disagree": 0}, "on_each_pair's_order": {"disagree": 0}, "mean_difference": 0.563, "mean_absolute_difference_as_percent_of_the_mean_size": 31.2, "mean_absolute_difference_in_changes_between_members_as_percent_of_their_mean_size": 5.7}}}, {"quantity": "the mean of the two charges' relaxation energies, in eV", "methods_and_checks": ["DFT, in supercells of 120 to 224 sites, with the screened hybrid HSE06, r²SCAN with 1/ε∞ of exact exchange (DD-r²SCAN), the middle-range hybrid HISS and plain r²SCAN. Each has its own band edges and its own curves, along the line between the two charges' minima. A small v is a vacancy. These missed their lab check: 20 in HSE06, mostly in GaN, were too large by 0.17 eV on average (53% of their mean), as an offset and not a factor, though changes within a host were good to 28%."], "members": [{"member": "(+1/0)", "note": "Its own record has further notes. HSE06's, DD-r²SCAN's and HISS's rest on an extended curve.", "HSE06": 1.1, "DD-r²SCAN": 1.19, "HISS": 1.34}, {"member": "(0/-1)", "note": "Its own record has further notes. HSE06's, DD-r²SCAN's and HISS's rest on an extended curve.", "HSE06": 1.17, "DD-r²SCAN": 1.26, "HISS": 1.41}, {"member": "(-2/-3)", "note": "-2 is never the stable charge. Its own record has further notes.", "HSE06": 1.15, "DD-r²SCAN": 1.22, "HISS": 1.28, "r²SCAN": 1.06}], "agreement": {"margin": 0.03, "all methods": {"on_each_member's_sign": {"disagree": 0}}, "DD-r²SCAN against HSE06": {"on_each_member's_sign": {"disagree": 0}, "on_each_pair's_order": {"disagree": 0}, "mean_difference": 0.0833, "mean_absolute_difference_as_percent_of_the_mean_size": 7.3, "mean_absolute_difference_in_changes_between_members_as_percent_of_their_mean_size": 28.6}, "HISS against HSE06": {"on_each_member's_sign": {"disagree": 0}, "mean_difference": 0.203, "mean_absolute_difference_as_percent_of_the_mean_size": 17.8, "mean_absolute_difference_in_changes_between_members_as_percent_of_their_mean_size": 157.1}}}, {"quantity": "the classical barrier to capturing a hole, in eV, where the level is in the gap and the curves give one under 2.5", "methods_and_checks": ["DFT, in supercells of 120 to 224 sites, with the screened hybrid HSE06, r²SCAN with 1/ε∞ of exact exchange (DD-r²SCAN), the middle-range hybrid HISS and plain r²SCAN. Each has its own band edges and its own curves, along the line between the two charges' minima. A small v is a vacancy. These missed their lab check: half of 16 in HSE06 were 0.12 to 2.3 eV where the measured activation energy is under 0.09, so a high one doesn't show that the real capture is slow."], "members": [{"member": "(+1/0)", "note": "Its own record has further notes. HSE06's, DD-r²SCAN's and HISS's rest on an extended curve.", "DD-r²SCAN": 0.02, "HISS": 0.05}, {"member": "(0/-1)", "note": "Its own record has further notes. HSE06's, DD-r²SCAN's and HISS's rest on an extended curve.", "HSE06": 0.06, "DD-r²SCAN": 0.0, "HISS": 0.01}, {"member": "(-2/-3)", "note": "-2 is never the stable charge. Its own record has further notes. HSE06's is over 2.5."}]}]}